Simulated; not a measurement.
{"formula": "Ca4(CN2)N2", "space_group": "Pnma", "property": "point defect", "of": {"defect": "interstitial H"}, "method": {"name": "HSE06 supercell at one k-point, with the atoms held where r²SCAN left them after a search in PBEsol, and corrected for its size", "program": "VASP 6.6.1, with our DFT code for the band gap and the permittivities, and pydefect 0.10.1 for the correction", "known_error": "Hydrogen's levels were 0.09 eV from measured ones on average in eight semiconductors."}, "notes": ["Charges from +1 to −1 were calculated, in a supercell of 108 atoms whose images lie 10.7 Å apart. There, at one mean-value k-point, away from Γ, VASP relaxed twelve defect structures with PBEsol, and then, with r²SCAN, the best at each charge that the defect held. A relaxation stops, often at its first step in the second functional, once it is predicted to gain under 4 meV more in the first or 8 meV in the second, and that gain is counted. One that runs out of steps may have up to 50 meV left. The size correction (after Kumagai and Oba) uses a static permittivity of 14.1 to 16.0 by axis.", "Only its likeliest places were calculated, so a lower one may have been missed. Only the nearest neighbours are listed, so longer bonds may be left out.", "The remaining notes are on the crystal's structure and ground state.", "The gap in r²SCAN is typically 20 to 30% too narrow, by our tests."], "caution": "Some of these results are doubtful; see the notes after them.", "structure": {"cell": {"a": 11.414, "b": 3.555, "c": 13.841}, "sites": [["Ca", "4c", 0.1133, 0.25, 0.1718], ["Ca", "4c", 0.1403, 0.25, 0.7605], ["Ca", "4c", 0.3764, 0.25, 0.8845], ["Ca", "4c", 0.3797, 0.25, 0.46], ["C", "4c", 0.3603, 0.25, 0.0873], ["N", "4c", 0.2332, 0.25, 0.3154], ["N", "4c", 0.2672, 0.25, 0.0423], ["N", "4c", 0.4543, 0.25, 0.1318], ["N", "4c", 0.5003, 0.25, 0.6167]], "relaxed_in": "r²SCAN", "starting_structure": "a calculated one from the Materials Project"}, "values": {"host_band_gap_eV": 2.79, "stable_charges": [1, -1], "transition_levels": [{"charges": "+1/-1", "above_valence_band_eV": 1.99, "below_conduction_band_eV": 0.79}]}, "ground_state": {"method": "r²SCAN", "program": "our DFT code", "energy_above_hull_meV_per_atom": 0, "magnetic_order": "none"}, "notes_on_the_results": {"notes": ["VASP then ran HSE06 on three of the defect's structures and on the perfect cell, with the atoms held. Those are the states that were stable in r²SCAN or might become so, and the hybrid hasn't tested any other charge. The valence-band top is the perfect cell's highest level, moved by r²SCAN's step from its k-point to the true top, and the gap of 2.8 eV is HSE06's by our DFT code.", "As the Fermi level rises through the gap, the defect's charge goes from +1 to −1. (+1/−1) lies 1.99 eV above the valence-band top and 0.79 eV below the conduction-band bottom. It takes more than one electron at once (negative U), and there the charge 0 lies 0.76 eV higher by a hydrogen-like estimate.", "Counting from the valence-band top, the study from r²SCAN's energies, in the same gap, has (+1/−1) at 1.86 eV.", "At a charge of +1, it has 1 N at 1.03 Å. At a charge of −1, it has 3 Ca at 2.29 to 2.35 Å, 3 C at 2.57 to 2.60 Å and 1 N at 2.59 Å.", "HSE06 often makes so wide a gap too narrow, by a few tenths of an eV or, in the widest, by over 2 eV, so levels may lie further from one edge or both than is given, and one just inside the true gap may be missed."]}, "run_times": {"this_property": ["Our DFT code, r²SCAN single point (36 atoms, 20 k-points): 26 s on 4 vCPUs (Intel Xeon Platinum 8259CL).", "Our DFT code, HSE06 single point with band energies (36 atoms, 24 k-points, bands at 1 k-point): 2.7 min on 32 vCPUs (Intel Xeon).", "Our DFT code, r²SCAN single point with band energies (36 atoms, 48 k-points, bands at 4 k-points): 22 s on 4 vCPUs (AMD EPYC 9R45).", "Our DFT code, r²SCAN DFPT Γ-point phonons, permittivity and Born charges with their ground state (36 atoms, 28 k-points, further k-points of its own for the field's response): 89 s on 16 vCPUs (AMD EPYC).", "pydefect, finite-size charge corrections, 18 runs: 2 to 5 s each on 4 vCPUs (AMD EPYC), summing to 52 s.", "Its runs, timed or not, include those on the perfect crystal, and the semilocal search for the defect's structures."]}}